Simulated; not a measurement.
{"material": "amorphous SiO₂/largely crystalline HfO₂ with an oxide layer of 75% Sc and 25% Ta", "family": "dipole layers between amorphous silica and largely crystalline hafnia", "design": {"dopant": "Ta", "codopant": "Sc", "share": 75}, "added_cations_1e14_per_cm2": {"Sc": 5.44, "Ta": 1.81}, "method": "Learned potentials made this structure. NEP89 quenched the two films, and PET-MAD relaxed them, and then, with every mass set to 25 u, melted the middle of the stack at 5000 K, held it at 3200 K for 4.5 ps, cooled it to 1400 K in 9 ps and then to 100 K, and relaxed it. r²SCAN at 500 eV (PAW, Γ point, dipole correction) then relaxed it for up to 12 steps, towards 0.12 eV/Å. Atoms tagged 0 stayed where the potentials put them, and those tagged 2 moved as one body. The undoped stacks' and crystalline oxides' values were calculated beforehand in the DFT code, with the same PAW files. A threshold shift is the vacuum step of a blank, which is the same stack with a layer of HfO₂, less this stack's.", "check_against_measurements": "This method missed its check: for six elements, differences between mean shifts were 0.32 V off, where 0.25 was allowed and predicting no change gives 0.44. That supports a large change's direction, and not its size. The other quantities are unchecked. Measured with Sc alone, in other stacks: −0.05 V for a whole film of its oxide, with fixed charge taken out (Adachi et al., ECS Transactions 11(4), 157, 2007).", "limits": "There is no silicon channel, gate metal or fixed charge, and the layer was put at the interface by hand. The potentials have no explicit long-range electrostatics. PET-MAD's energies favour large dipoles more than r²SCAN's do, so it probably exaggerates differences between layers. The slab's free faces can set its gap. The melt's height is fixed by an assumed volume for each oxide, which the added thickness mostly repeats.", "note": "This is one small glass. Its step scatters from glass to glass by 0.6 to 1.2 V, depending on the layer, so only the mean of many is a prediction. A state's shares are as the DFT code divides it among the atoms, and another division would give other shares.", "zero_of_the_shifts": "The blank only adds HfO₂ to HfO₂, which should shift nothing, yet its vacuum step lies 0.26 ± 0.05 V from that of the stack with no layer, for an unknown cause. So the zero of these shifts is unsure by about that much, and those from the blank were mostly more negative than the measured ones. This layer's mean shift is negative from the blank and positive from the stack with no layer, so the calculation doesn't show which way it moves a threshold.", "threshold_shift_of_all_cells_V": {"mean": -0.131, "standard_error": 0.081, "cells": 126, "mean_from_the_stack_with_no_layer": 0.129}, "r2SCAN": {"vacuum_step_hafnia_less_silica_eV": -0.047, "slab_gap_eV": 3.726, "highest_filled_state_shares": {"Si": 0.0, "O": 0.95, "Hf": 0.04, "Ta": 0.0, "Sc": 0.0}, "lowest_empty_state_shares": {"Si": 0.0, "O": 0.31, "Hf": 0.06, "Ta": 0.42, "Sc": 0.2}, "threshold_shift_V": -1.819, "largest_force_left_eV_per_angstrom": 0.091, "dopants": {"Sc": {"effective_coordination_number": 4.43, "oxygen_bond_angstrom": 2.04, "share_of_its_oxygens_on_Si": 0.48, "share_of_its_oxygens_on_Hf": 0.52}, "Ta": {"effective_coordination_number": 5.09, "oxygen_bond_angstrom": 1.949, "share_of_its_oxygens_on_Si": 0.1, "share_of_its_oxygens_on_Hf": 0.7}}, "Si_O_Si_bridges": 42, "oxygens_on_one_Si": 12, "O_O_bonds": 0}, "structure_from_the_learned_potentials": {"cell_angstrom": [10.5, 10.5, 29.0], "elements": "Si O O O O Si O Si O O O O O O O O Si O O O O Si Si O Si Si Si Si O O O O O O O O O Si O O O Si Si O O O Si O Si Si Si Si O O Si O O O O O O O Si Si O O Si Si O Si O O O O O O O Hf O O O O O O Hf Hf Hf Hf Hf Hf Hf O O Hf Hf Hf Hf Hf Hf Hf Hf Hf Hf O O O O O Hf O O O Hf O O Hf O O O O O O O O O O O O O Hf O O Hf O O O O O Hf O O O O O O O Ta O O Sc O O O O O Ta Sc Sc O Sc O O Sc Sc O O", "tags": "0000011001100101111111111000100010000001101111100111010010010100111111102211121211121211122221211111122122122111212211122212221222112222111221121111111111111111111111", "positions_angstrom": [[9.438, 1.567, 7.397], [3.667, 6.087, 7.556], [10.252, 8.343, 5.776], [7.912, 2.169, 7.55], [0.241, 3.894, 8.678], [0.548, 9.048, 11.647], [4.798, 6.161, 12.384], [0.986, 3.529, 7.304], [6.335, 0.138, 7.311], [8.572, 5.354, 17.587], [5.488, 0.192, 11.274], [3.45, 8.221, 9.08], [4.907, 9.695, 5.419], [2.591, 1.339, 13.153], [9.073, 8.654, 8.276], [1.534, 2.114, 10.742], [2.079, 5.181, 11.494], [6.047, 0.195, 13.992], [0.635, 5.215, 10.805], [5.262, 8.538, 12.719], [1.97, 9.062, 12.34], [8.331, 8.156, 12.214], [5.437, 9.818, 15.278], [8.574, 10.264, 15.378], [9.984, 4.854, 9.726], [6.342, 1.71, 7.666], [2.511, 9.424, 8.489], [1.383, 8.343, 5.98], [6.061, 8.319, 15.422], [2.467, 2.821, 7.427], [5.47, 8.047, 7.36], [5.261, 2.635, 6.85], [6.141, 4.579, 10.848], [9.355, 0.16, 6.616], [1.267, 4.969, 6.63], [10.402, 2.577, 6.541], [9.43, 6.233, 9.016], [3.481, 10.419, 5.831], [10.253, 1.352, 8.791], [1.829, 10.354, 9.583], [5.339, 6.594, 9.606], [2.72, 5.62, 6.31], [4.919, 5.643, 10.862], [8.744, 4.102, 10.473], [5.814, 1.838, 9.193], [7.662, 9.678, 12.366], [2.69, 2.307, 11.899], [7.583, 8.795, 6.031], [6.082, 9.27, 6.496], [5.586, 1.726, 10.771], [6.027, 9.922, 12.571], [9.432, 7.744, 9.531], [2.229, 6.995, 5.546], [10.448, 0.094, 11.277], [9.071, 9.065, 6.687], [2.196, 9.582, 5.261], [9.608, 7.271, 15.719], [1.453, 8.596, 7.586], [3.56, 4.339, 5.643], [8.261, 7.848, 10.64], [3.37, 10.364, 7.472], [0.324, 8.162, 10.29], [4.518, 7.212, 8.368], [3.714, 2.834, 6.33], [6.955, 2.296, 11.474], [7.782, 4.283, 12.976], [8.588, 3.516, 14.191], [7.454, 3.856, 11.445], [2.313, 3.825, 12.441], [0.705, 0.924, 10.041], [4.166, 2.384, 11.217], [3.457, 1.497, 5.4], [0.287, 9.96, 21.712], [3.792, 2.186, 21.921], [6.317, 6.097, 19.114], [9.856, 8.556, 12.68], [4.185, 7.496, 17.511], [7.29, 0.714, 23.301], [5.6, 3.399, 20.105], [7.286, 9.96, 21.714], [9.962, 2.008, 16.868], [5.501, 8.497, 20.098], [2.91, 6.095, 19.411], [5.538, 7.121, 23.732], [7.191, 9.471, 19.427], [3.79, 0.712, 23.3], [8.199, 1.364, 16.671], [3.676, 8.108, 19.393], [3.916, 4.253, 19.342], [2.038, 8.551, 22.197], [9.039, 3.304, 22.217], [9.037, 4.678, 23.686], [2.04, 1.864, 23.736], [8.014, 5.268, 19.615], [5.539, 8.551, 22.197], [6.071, 6.859, 17.29], [1.266, 2.309, 17.904], [2.221, 0.21, 14.763], [5.737, 3.828, 16.128], [7.084, 2.126, 19.534], [0.328, 9.7, 19.549], [7.288, 5.97, 23.311], [3.788, 5.971, 23.311], [7.2, 8.382, 17.839], [9.038, 7.12, 23.732], [5.537, 9.925, 23.664], [9.543, 4.513, 15.026], [2.036, 4.678, 23.686], [5.54, 3.303, 22.218], [0.284, 10.37, 14.365], [4.744, 4.799, 17.545], [0.812, 1.053, 19.287], [0.288, 5.97, 23.31], [6.438, 5.633, 15.635], [3.787, 4.711, 21.732], [0.289, 0.714, 23.3], [6.758, 2.662, 17.644], [5.616, 0.314, 16.533], [1.78, 8.436, 20.106], [0.288, 4.712, 21.73], [5.538, 4.679, 23.685], [7.289, 4.712, 21.731], [3.745, 6.722, 14.762], [0.289, 2.189, 21.921], [9.041, 9.923, 23.665], [2.037, 7.12, 23.73], [3.229, 9.765, 18.441], [3.789, 7.434, 21.915], [0.288, 7.434, 21.913], [9.039, 8.55, 22.197], [0.831, 6.719, 17.73], [9.039, 8.941, 20.095], [2.041, 3.303, 22.217], [9.04, 1.863, 23.739], [7.288, 7.434, 21.914], [7.291, 2.188, 21.922], [4.297, 3.665, 14.862], [7.5, 2.841, 15.236], [0.932, 5.485, 19.543], [5.542, 1.863, 23.739], [2.04, 9.925, 23.665], [1.981, 3.728, 20.008], [9.613, 6.232, 19.934], [3.784, 9.959, 21.712], [1.556, 5.407, 15.647], [8.662, 3.356, 20.008], [10.157, 5.539, 16.565], [7.705, 7.079, 13.146], [1.545, 8.714, 15.601], [9.166, 0.398, 13.409], [9.355, 2.278, 13.494], [2.165, 1.265, 16.368], [3.363, 5.188, 10.488], [5.786, 0.578, 19.487], [2.124, 6.271, 12.664], [10.137, 9.048, 15.837], [2.899, 4.927, 14.282], [2.466, 7.097, 16.424], [3.405, 2.564, 18.274], [3.379, 7.83, 13.094], [3.874, 9.592, 14.808], [0.504, 4.254, 17.944], [4.329, 0.765, 18.078], [5.99, 6.816, 14.018], [8.194, 0.635, 18.598], [10.281, 9.483, 17.582]]}, "structure_after_r2SCAN": {"cell_angstrom": [10.5, 10.5, 29.0], "elements": "Si O O O O Si O Si O O O O O O O O Si O O O O Si Si O Si Si Si Si O O O O O O O O O Si O O O Si Si O O O Si O Si Si Si Si O O Si O O O O O O O Si Si O O Si Si O Si O O O O O O O Hf O O O O O O Hf Hf Hf Hf Hf Hf Hf O O Hf Hf Hf Hf Hf Hf Hf Hf Hf Hf O O O O O Hf O O O Hf O O Hf O O O O O O O O O O O O O Hf O O Hf O O O O O Hf O O O O O O O Ta O O Sc O O O O O Ta Sc Sc O Sc O O Sc Sc O O", "tags": "0000011001100101111111111000100010000001101111100111010010010100111111102211121211121211122221211111122122122111212211122212221222112222111221121111111111111111111111", "positions_angstrom": [[9.438, 1.567, 7.397], [3.667, 6.087, 7.556], [10.252, 8.343, 5.776], [7.912, 2.169, 7.55], [0.241, 3.894, 8.678], [0.49, 9.113, 11.636], [4.775, 6.159, 12.345], [0.986, 3.529, 7.304], [6.335, 0.138, 7.311], [8.434, 5.558, 17.46], [5.439, 0.218, 11.157], [3.45, 8.221, 9.08], [4.907, 9.695, 5.419], [2.553, 1.431, 13.112], [9.073, 8.654, 8.276], [1.535, 2.16, 10.699], [2.054, 5.259, 11.447], [5.95, 0.299, 13.848], [0.59, 5.232, 10.805], [5.206, 8.582, 12.606], [1.912, 9.178, 12.313], [8.298, 8.224, 12.195], [5.332, 9.973, 15.162], [8.473, 10.481, 15.286], [9.962, 4.849, 9.717], [6.342, 1.71, 7.666], [2.511, 9.424, 8.489], [1.383, 8.343, 5.98], [5.967, 8.481, 15.308], [2.467, 2.821, 7.427], [5.47, 8.047, 7.36], [5.261, 2.635, 6.85], [6.074, 4.549, 10.745], [9.355, 0.16, 6.616], [1.267, 4.969, 6.63], [10.402, 2.577, 6.541], [9.43, 6.233, 9.016], [3.481, 10.419, 5.831], [10.253, 1.352, 8.791], [1.835, 10.37, 9.571], [5.35, 6.617, 9.599], [2.72, 5.62, 6.31], [4.887, 5.65, 10.829], [8.704, 4.089, 10.416], [5.809, 1.886, 9.172], [7.611, 9.738, 12.296], [2.673, 2.391, 11.866], [7.583, 8.795, 6.031], [6.082, 9.27, 6.496], [5.556, 1.773, 10.743], [5.973, 9.968, 12.466], [9.426, 7.744, 9.536], [2.229, 6.995, 5.546], [10.407, 0.147, 11.231], [9.071, 9.065, 6.687], [2.196, 9.582, 5.261], [9.491, 7.467, 15.618], [1.453, 8.596, 7.586], [3.56, 4.339, 5.643], [8.247, 7.873, 10.627], [3.37, 10.364, 7.472], [0.305, 8.192, 10.292], [4.518, 7.212, 8.368], [3.714, 2.834, 6.33], [6.925, 2.316, 11.468], [7.686, 4.42, 12.878], [8.505, 3.685, 14.102], [7.4, 3.885, 11.383], [2.301, 3.912, 12.392], [0.717, 0.949, 10.029], [4.15, 2.447, 11.187], [3.457, 1.497, 5.4], [0.155, 10.294, 21.584], [3.659, 2.52, 21.792], [6.166, 6.373, 18.996], [9.814, 8.624, 12.671], [4.073, 7.798, 17.4], [7.158, 1.048, 23.172], [5.474, 3.697, 19.967], [7.154, 10.294, 21.585], [9.865, 2.246, 16.718], [5.374, 8.793, 19.979], [2.778, 6.395, 19.243], [5.406, 7.455, 23.603], [7.062, 9.739, 19.292], [3.657, 1.046, 23.171], [8.105, 1.584, 16.589], [3.553, 8.414, 19.281], [3.789, 4.556, 19.216], [1.906, 8.885, 22.068], [8.907, 3.638, 22.088], [8.904, 5.012, 23.557], [1.907, 2.198, 23.608], [7.873, 5.55, 19.497], [5.406, 8.885, 22.068], [5.936, 7.116, 17.164], [1.161, 2.582, 17.771], [2.127, 0.339, 14.726], [5.641, 4.043, 16.06], [6.95, 2.391, 19.449], [0.191, 10.005, 19.444], [7.155, 6.304, 23.182], [3.656, 6.305, 23.182], [7.083, 8.634, 17.721], [8.905, 7.454, 23.603], [5.405, 10.259, 23.535], [9.45, 4.716, 14.896], [1.904, 5.012, 23.557], [5.407, 3.637, 22.089], [0.191, 10.554, 14.279], [4.606, 5.08, 17.401], [0.702, 1.348, 19.149], [0.156, 6.304, 23.181], [6.361, 5.82, 15.56], [3.654, 5.045, 21.603], [0.157, 1.048, 23.171], [6.625, 2.882, 17.54], [5.498, 0.5, 16.389], [1.643, 8.744, 19.97], [0.155, 5.046, 21.601], [5.406, 5.013, 23.556], [7.156, 5.047, 21.602], [3.663, 6.86, 14.704], [0.156, 2.523, 21.792], [8.909, 10.257, 23.536], [1.905, 7.454, 23.601], [3.131, 10.067, 18.327], [3.656, 7.768, 21.786], [0.155, 7.768, 21.784], [8.906, 8.884, 22.068], [0.681, 6.946, 17.611], [8.908, 9.239, 19.973], [1.908, 3.637, 22.088], [8.907, 2.197, 23.61], [7.156, 7.768, 21.785], [7.158, 2.522, 21.793], [4.22, 3.806, 14.792], [7.409, 3.032, 15.142], [0.794, 5.77, 19.438], [5.409, 2.197, 23.61], [1.907, 10.26, 23.536], [1.865, 4.037, 19.9], [9.464, 6.52, 19.796], [3.651, 10.293, 21.583], [1.459, 5.564, 15.58], [8.525, 3.65, 19.881], [10.02, 5.738, 16.456], [7.658, 7.158, 13.12], [1.442, 8.887, 15.538], [9.058, 0.57, 13.346], [9.28, 2.452, 13.403], [2.097, 1.466, 16.278], [3.324, 5.249, 10.422], [5.662, 0.854, 19.33], [2.102, 6.382, 12.58], [10.029, 9.24, 15.746], [2.822, 5.067, 14.241], [2.365, 7.249, 16.378], [3.276, 2.868, 18.141], [3.313, 7.969, 13.06], [3.78, 9.71, 14.675], [0.36, 4.5, 17.859], [4.21, 1.061, 17.915], [5.921, 6.918, 13.933], [8.094, 0.914, 18.517], [10.16, 9.734, 17.473]]}, "run_times": ["melt and quench of 2 cells with the learned potential PET-MAD, 64 runs (166 atoms): 2,144 to 5,477 s each on 4 vCPUs (AMD EPYC, Intel Xeon).", "r²SCAN relaxation, 127 runs (166 atoms): 121 to 1,001 s each on 16 vCPUs (AMD EPYC, Intel Xeon).", "HSE06 single point, 4 runs (166 atoms): 422 to 528 s each on 16 vCPUs (AMD EPYC)."]}